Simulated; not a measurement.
{"formula": "Zr2Ru3Bi2", "space_group": "R3m", "property": "Bader charges", "method": {"name": "r²SCAN, with Bader's analysis of the density", "program": "our DFT code", "known_error": "In our tests on over 100 crystals, our DFT code's and VASP's mean charges of an element differed by 0.01 e in the median, and by about 0.3 e at most, in perchlorates, where our DFT code's match a calculation with all the electrons."}, "notes": ["Sites are numbered by element in the order of the structure's list, and are given only where an element's atoms differ by 0.05 e or more.", "A Bader charge is not an oxidation state: in a salt it's usually smaller, and in an alloy it also counts how the atoms share the space.", "Our own script averages the atoms' charges, and gives any maximum of the density on a bond between two like atoms of a non-metal or metalloid to those atoms.", "The values leave out spin–orbit coupling.", "The remaining notes are on the crystal's structure and ground state.", "Without spin–orbit coupling, the gap in r²SCAN of a compound of Pb, Bi or Po can be far wider than the real one, as it is in PbTe and Bi₂Te₃."], "values": {"mean_charges_e": {"Zr": 1.54, "Ru": -0.97, "Bi": -0.09}, "charges_of_unlike_sites_e": {"Ru1": -1.11, "Ru2": -1.08, "Ru3": -0.71, "Bi1": 0.05, "Bi2": -0.24}, "mean_basin_volumes_Å3": {"Zr": 14.3, "Ru": 19.8, "Bi": 23.6}}, "structure": {"cell": {"a": 4.583, "c": 22.302}, "sites": [["Zr", "3a", 0, 0, 0], ["Zr", "3a", 0, 0, 0.4941], ["Ru", "3a", 0, 0, 0.1258], ["Ru", "3a", 0, 0, 0.619], ["Ru", "3a", 0, 0, 0.8737], ["Bi", "3a", 0, 0, 0.253], ["Bi", "3a", 0, 0, 0.7439]], "relaxed_in": "r²SCAN", "starting_structure": "a calculated one from the Open Quantum Materials Database"}, "ground_state": {"method": "r²SCAN", "program": "our DFT code", "energy_above_hull_meV_per_atom": 31, "magnetic_order": "none"}, "run_times": {"this_property": ["Our DFT code, r²SCAN single point with Bader charges (7 atoms, 256 k-points): 23 s on 4 vCPUs (AMD EPYC)."]}}